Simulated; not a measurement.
{"formula": "KYb(C2O4)2·4H2O", "space_group": "C2/c", "property": "refractive index and optical absorption", "method": {"name": "r²SCAN+rVV10 by independent particles, moved to HSE06's gap, without excitons, local fields, phonons or spin–orbit coupling", "program": "dft", "known_error": "We have no test on compounds of ytterbium, and in our tests on 54 other crystals with direct gaps over 1.2 eV, it missed the refractive index measured below the gap by 3% on average."}, "notes": ["Spin–orbit coupling, which is left out, splits a partly filled f shell, and may change the gap and this spectrum markedly.", "The onsets share the error of HSE06's gap. We have no test on such magnets, and in our tests on 44 magnetic insulators of 3d metals HSE06 missed the measured gap by 0.7 eV on average.", "The remaining notes are on the crystal's structure and ground state.", "r²SCAN binds trivalent Yb too weakly, by about 0.6 eV for each Yb atom beyond its usual error, and divalent YbCl₂ by 0.4, in our tests against measurement. It also puts Yb's filled 4f levels too high, which narrows the gap of a compound of divalent Yb or closes it.", "Beside the open 4f shell of trivalent Ce, Eu or Yb, the gap in r²SCAN+rVV10 usually opens at the 4f levels, and was 4 to 8 times too narrow in our tests on five oxides.", "With spin–orbit coupling a gap in r²SCAN+rVV10 is usually too narrow, so it needn't be nearer the real one than the gap without.", "r²SCAN+rVV10 can choose the wrong magnetic order, or give one to a crystal that really has none."], "caution": "Some of these results are doubtful; see the notes after them.", "values": {"refractive_index_at_long_wavelengths": 1.51, "electronic_permittivity": 2.28, "refractive_index_at_589_nm": 1.52, "refractive_index_at_589_nm_by_polarisation": {"at 4° from a": 1.5, "along b": 1.51, "nearly perpendicular to the ab plane": 1.55}, "birefringence_at_long_wavelengths": 0.052, "birefringence_at_589_nm": 0.054, "abbe_number": 73, "onset_of_direct_absorption_at_1_per_μm_eV": 4.82, "onset_above_band_gap_eV": 0.2, "onset_of_direct_absorption_at_10_per_μm_eV": 5.36, "direct_absorption_at_589_nm_per_μm": 0, "efficiency_of_an_ideal_solar_cell_0.5_μm_thick_by_direct_absorption_percent": 0.0}, "structure": {"cell": {"a": 15.271, "b": 8.665, "c": 11.238, "beta": 132.36}, "sites": [["K", "4e", 0, 0.1265, 0.25], ["Yb", "4e", 0, 0.6274, 0.25], ["H", "8f", 0.1052, 0.1499, 0.0963], ["H", "8f", 0.1743, 0.006, 0.6667], ["H", "8f", 0.2373, 0.2604, 0.6538], ["H", "8f", 0.2476, 0.3801, 0.417], ["C", "8f", 0.0127, 0.4188, 0.0357], ["C", "8f", 0.2272, 0.167, 0.9711], ["O", "8f", 0.0144, 0.3118, 0.9616], ["O", "8f", 0.0298, 0.4068, 0.1606], ["O", "8f", 0.1182, 0.1512, 0.8571], ["O", "8f", 0.1628, 0.0932, 0.1964], ["O", "8f", 0.1961, 0.1698, 0.5844], ["O", "8f", 0.196, 0.438, 0.9549]], "relaxed_in": "r²SCAN+rVV10", "starting_structure": "a measured one from the Crystallography Open Database"}, "ground_state": {"method": "r²SCAN+rVV10", "program": "dft", "energy_above_hull_meV_per_atom": 33, "magnetic_order": "antiferromagnetic", "kind_of_order_is_decided_in_this_method": false}, "notes_on_the_results": {"notes": ["The shift to HSE06's gap, of 3.60 eV, is probably set by d or f levels. It would then be false for the other transitions, and this spectrum far from the real one.", "Every transition is moved up by 3.60 eV, which makes the least direct gap 4.63 eV, as in HSE06. That is also its band gap, to within 0.02 eV.", "The transition across r²SCAN+rVV10's least direct gap, at Γ, is forbidden or nearly so: its Kane energy 2|p|²/m is under 0.01 eV. No transition at that point up to 3.0 eV higher has a mean Kane energy of 1 eV.", "Some polarisation reaches 1 per μm at 4.65 eV, and at 5.46 eV all of them do, a spread of 0.82 eV. The first polarisation lies nearly perpendicular to the bc plane and the last along b, 90° apart. In between, the strongest absorption falls back to 0.00 per μm, at 5.16 eV.", "Up to 12 eV, the mean ε₂, smoothed by 0.1 eV, has peaks of 0.43 at 5.4 eV, 1.3 at 9.3 eV and 2.8 at 11.8 eV.", "The shift exceeds the gap that it corrects, so the strength of the absorption near the edge is uncertain. Where that absorption is strong, the index is uncertain too, even at long wavelengths. In a magnet one shift for all transitions is crude, and those within an ion's own shell, which colour many such crystals, are missing. r²SCAN+rVV10 misplaces the f levels of Yb, so the transitions from or to them are unreliable.", "The remaining notes are on the crystal's structure and ground state.", "The crystal's relaxation began in space group I4_1/a with 52 atoms in the primitive cell, and didn't keep that symmetry.", "The magnetic order is undecided, since the lowest states are too close to rank with confidence.", "The gap depends on the order: in r²SCAN+rVV10 and on the same k-points, another state, with a net moment of 1.0 μB per formula unit, has a gap that is 0.13 eV narrower."]}, "run_times": {"this_property": ["HSE06 single point with band energies (52 atoms, 16 k-points, bands at 3 k-points, spin-polarised): 36 min on 16 vCPUs (AMD EPYC).", "r²SCAN+rVV10 single point with independent-particle optics, 2 runs (52 atoms, 96 k-points, spin-polarised): 4.5 min (1 k-point for the optics, 73 empty bands) and 42 min (140 empty bands, k·p interpolation between the k-points) on 16 vCPUs (AMD EPYC).", "Together these used 22 vCPU-hours."]}}